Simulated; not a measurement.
{"series": "Wet etching by water, with 6 further water molecules: Si(OH)₃ bound to another Si through O", "what_changes": "the group that leaves", "about": "These values are gathered from the members' own records, and the series may have further members that aren't given here. A pair of members is compared in the methods that have both. The methods disagree on it if two put it in opposite orders, each by more than any stated margin, and it's otherwise too close to tell if one is within that margin. Signs are counted likewise. A percentage is null where the mean size is within the margin. Agreement between methods doesn't show that they're right.", "quantities": [{"quantity": "the free-energy barrier at 25 °C, in kJ/mol, as the largest rise from the separate reactants, their complex or an intermediate", "methods_and_checks": ["Each cluster is a free molecule, whose name gives the bond that breaks after a dash, or as atoms 1 and 2 of its SMILES, and one step's rate isn't a film's etch rate. The functionals' values are def2-TZVPD single points by PySCF 2.15.1, in SMD water unless another continuum is named, on B3LYP-D4's structures, which a learned potential proposed, and with B3LYP-D4's vibrations. Any CCSD(T) is Psi4 1.11's DLPNO, with MP2's correction to the basis limit and ωB97M-V's solvation. The separate reactants are the cluster alone, and the etchant with its waters, each at 1 mol/L but for water, which is pure. Every method's barrier is along the path whose top is the lowest found by ωB97M-V, though it may start from a minimum beside that path, and every method's highest free energy is on that same path, which needn't be the lowest by the other methods. These calculations missed their check against measurements. ωB97M-V's barriers are 13 kJ/mol (17%) off on average for molecules in water, and order 49 of 53 clearly different pairs rightly, but its differences are about as far off as the measured ones are large. Against films' etch rates it's 27 kJ/mol (30%) off for Si, Ge and their compounds, and 44 (54%) too low for metals' oxides. It orders only 24 of 35 clear pairs of films rightly, and wrongly makes nitride faster than silica in dilute HF, and Ge slower than Si in H₂O₂."], "members": [{"member": "Si(OH)₃–OSiH₃", "note": "Associative.", "ωB97M-V": 78.0, "PBE0-D3(BJ)": 72.2, "r²SCAN-D4": 67.3, "LC-ωPBE-D3(BJ)": 77.3, "ωB97M-V in C-PCM": 82.5}, {"member": "Si(OH)₃–OSi(OH)₃", "note": "Associative.", "ωB97M-V": 76.7, "PBE0-D3(BJ)": 80.3, "r²SCAN-D4": 73.9, "LC-ωPBE-D3(BJ)": 75.0, "ωB97M-V in C-PCM": 85.8}], "agreement": {"margin": 4.0, "all methods": {"on_each_member's_sign": {"agree": 2, "disagree": 0}, "on_each_pair's_order": {"agree": 0, "disagree": 0, "too_close_to_tell": 1}}, "PBE0-D3(BJ) against ωB97M-V": {"on_each_member's_sign": {"agree": 2, "disagree": 0}, "on_each_pair's_order": {"agree": 0, "disagree": 0, "too_close_to_tell": 1}, "mean_difference": -1.1, "mean_absolute_difference_as_percent_of_the_mean_size": 6.1, "mean_absolute_difference_in_changes_between_members_as_percent_of_their_mean_size": null}, "r²SCAN-D4 against ωB97M-V": {"on_each_member's_sign": {"agree": 2, "disagree": 0}, "on_each_pair's_order": {"agree": 0, "disagree": 0, "too_close_to_tell": 1}, "mean_difference": -6.75, "mean_absolute_difference_as_percent_of_the_mean_size": 8.7, "mean_absolute_difference_in_changes_between_members_as_percent_of_their_mean_size": null}, "LC-ωPBE-D3(BJ) against ωB97M-V": {"on_each_member's_sign": {"agree": 2, "disagree": 0}, "on_each_pair's_order": {"agree": 0, "disagree": 0, "too_close_to_tell": 1}, "mean_difference": -1.2, "mean_absolute_difference_as_percent_of_the_mean_size": 1.6, "mean_absolute_difference_in_changes_between_members_as_percent_of_their_mean_size": null}, "ωB97M-V in C-PCM against ωB97M-V": {"on_each_member's_sign": {"agree": 2, "disagree": 0}, "on_each_pair's_order": {"agree": 0, "disagree": 0, "too_close_to_tell": 1}, "mean_difference": 6.8, "mean_absolute_difference_as_percent_of_the_mean_size": 8.8, "mean_absolute_difference_in_changes_between_members_as_percent_of_their_mean_size": null}}}, {"quantity": "the path's highest free energy above the separate reactants at 25 °C, in kJ/mol", "methods_and_checks": ["Each cluster is a free molecule, whose name gives the bond that breaks after a dash, or as atoms 1 and 2 of its SMILES, and one step's rate isn't a film's etch rate. The functionals' values are def2-TZVPD single points by PySCF 2.15.1, in SMD water unless another continuum is named, on B3LYP-D4's structures, which a learned potential proposed, and with B3LYP-D4's vibrations. Any CCSD(T) is Psi4 1.11's DLPNO, with MP2's correction to the basis limit and ωB97M-V's solvation. The separate reactants are the cluster alone, and the etchant with its waters, each at 1 mol/L but for water, which is pure. Every method's barrier is along the path whose top is the lowest found by ωB97M-V, though it may start from a minimum beside that path, and every method's highest free energy is on that same path, which needn't be the lowest by the other methods. These calculations missed their check against measurements. ωB97M-V's barriers are 13 kJ/mol (17%) off on average for molecules in water, and order 49 of 53 clearly different pairs rightly, but its differences are about as far off as the measured ones are large. Against films' etch rates it's 27 kJ/mol (30%) off for Si, Ge and their compounds, and 44 (54%) too low for metals' oxides. It orders only 24 of 35 clear pairs of films rightly, and wrongly makes nitride faster than silica in dilute HF, and Ge slower than Si in H₂O₂."], "members": [{"member": "Si(OH)₃–OSiH₃", "ωB97M-V": 78.0, "PBE0-D3(BJ)": 72.2, "r²SCAN-D4": 67.3, "LC-ωPBE-D3(BJ)": 77.3, "ωB97M-V in C-PCM": 82.5}, {"member": "Si(OH)₃–OSi(OH)₃", "ωB97M-V": 66.4, "PBE0-D3(BJ)": 59.6, "r²SCAN-D4": 52.9, "LC-ωPBE-D3(BJ)": 64.6, "ωB97M-V in C-PCM": 71.6}], "agreement": {"margin": 4.0, "all methods": {"on_each_member's_sign": {"agree": 2, "disagree": 0}, "on_each_pair's_order": {"agree": 1, "disagree": 0}}, "PBE0-D3(BJ) against ωB97M-V": {"on_each_member's_sign": {"agree": 2, "disagree": 0}, "on_each_pair's_order": {"agree": 1, "disagree": 0}, "mean_difference": -6.3, "mean_absolute_difference_as_percent_of_the_mean_size": 8.7, "mean_absolute_difference_in_changes_between_members_as_percent_of_their_mean_size": 8.6}, "r²SCAN-D4 against ωB97M-V": {"on_each_member's_sign": {"agree": 2, "disagree": 0}, "on_each_pair's_order": {"agree": 1, "disagree": 0}, "mean_difference": -12.1, "mean_absolute_difference_as_percent_of_the_mean_size": 16.8, "mean_absolute_difference_in_changes_between_members_as_percent_of_their_mean_size": 24.1}, "LC-ωPBE-D3(BJ) against ωB97M-V": {"on_each_member's_sign": {"agree": 2, "disagree": 0}, "on_each_pair's_order": {"agree": 1, "disagree": 0}, "mean_difference": -1.25, "mean_absolute_difference_as_percent_of_the_mean_size": 1.7, "mean_absolute_difference_in_changes_between_members_as_percent_of_their_mean_size": 9.5}, "ωB97M-V in C-PCM against ωB97M-V": {"on_each_member's_sign": {"agree": 2, "disagree": 0}, "on_each_pair's_order": {"agree": 1, "disagree": 0}, "mean_difference": 4.85, "mean_absolute_difference_as_percent_of_the_mean_size": 6.7, "mean_absolute_difference_in_changes_between_members_as_percent_of_their_mean_size": 6.0}}}, {"quantity": "the free energy of the whole reaction with the neutral reagent, between separate molecules with no explicit water at 25 °C, in kJ/mol", "methods_and_checks": ["Each cluster is a free molecule, whose name gives the bond that breaks after a dash, or as atoms 1 and 2 of its SMILES, and one step's rate isn't a film's etch rate. The functionals' values are def2-TZVPD single points by PySCF 2.15.1, in SMD water unless another continuum is named, on B3LYP-D4's structures, which a learned potential proposed, and with B3LYP-D4's vibrations. Any CCSD(T) is Psi4 1.11's DLPNO, with MP2's correction to the basis limit and ωB97M-V's solvation. The separate reactants are the cluster alone, and the etchant with its waters, each at 1 mol/L but for water, which is pure.", "Against eight measured equilibria, ωB97M-V's net reactions are 28 kJ/mol (109%) too favourable for the four in which HF replaces a borate's OH, and 6 (47%) off on average for the rest."], "members": [{"member": "Si(OH)₃–OSiH₃", "ωB97M-V": 4.7, "PBE0-D3(BJ)": 5.0, "r²SCAN-D4": 3.9, "LC-ωPBE-D3(BJ)": 6.6, "CCSD(T)": 7.1, "ωB97M-V in C-PCM": 5.4}, {"member": "Si(OH)₃–OSi(OH)₃", "ωB97M-V": 0.0, "PBE0-D3(BJ)": 0.2, "r²SCAN-D4": -0.7, "LC-ωPBE-D3(BJ)": 1.8, "CCSD(T)": 1.7, "ωB97M-V in C-PCM": 1.0}], "agreement": {"margin": 4.0, "all methods": {"on_each_member's_sign": {"agree": 0, "disagree": 0, "too_close_to_tell": 2}, "on_each_pair's_order": {"agree": 1, "disagree": 0}}, "PBE0-D3(BJ) against ωB97M-V": {"on_each_member's_sign": {"agree": 1, "disagree": 0, "too_close_to_tell": 1}, "on_each_pair's_order": {"agree": 1, "disagree": 0}, "mean_difference": 0.25, "mean_absolute_difference_as_percent_of_the_mean_size": null, "mean_absolute_difference_in_changes_between_members_as_percent_of_their_mean_size": 2.1}, "r²SCAN-D4 against ωB97M-V": {"on_each_member's_sign": {"agree": 0, "disagree": 0, "too_close_to_tell": 2}, "on_each_pair's_order": {"agree": 1, "disagree": 0}, "mean_difference": -0.75, "mean_absolute_difference_as_percent_of_the_mean_size": null, "mean_absolute_difference_in_changes_between_members_as_percent_of_their_mean_size": 2.1}, "LC-ωPBE-D3(BJ) against ωB97M-V": {"on_each_member's_sign": {"agree": 1, "disagree": 0, "too_close_to_tell": 1}, "on_each_pair's_order": {"agree": 1, "disagree": 0}, "mean_difference": 1.85, "mean_absolute_difference_as_percent_of_the_mean_size": null, "mean_absolute_difference_in_changes_between_members_as_percent_of_their_mean_size": 2.1}, "CCSD(T) against ωB97M-V": {"on_each_member's_sign": {"agree": 1, "disagree": 0, "too_close_to_tell": 1}, "on_each_pair's_order": {"agree": 1, "disagree": 0}, "mean_difference": 2.05, "mean_absolute_difference_as_percent_of_the_mean_size": null, "mean_absolute_difference_in_changes_between_members_as_percent_of_their_mean_size": 14.9}, "ωB97M-V in C-PCM against ωB97M-V": {"on_each_member's_sign": {"agree": 1, "disagree": 0, "too_close_to_tell": 1}, "on_each_pair's_order": {"agree": 1, "disagree": 0}, "mean_difference": 0.85, "mean_absolute_difference_as_percent_of_the_mean_size": null, "mean_absolute_difference_in_changes_between_members_as_percent_of_their_mean_size": 6.4}}}]}